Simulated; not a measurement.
{"formula": "Y2Cu4Ga3Ge", "space_group": "P-4m2", "property": "relaxed structure and formation energy", "method": {"name": "r²SCAN", "program": "dft", "known_error": "On alloys and other crystals with few anions or none in our tests, it missed measured formation enthalpies by 0.05 eV per atom and volumes by 1.5% on average. Its competing phases and elements may have used any of our builds. Put on one zero, their energies agreed within 0.13 meV per atom in nine of ten, but about one magnetic run in fifty ended in another state."}, "notes": ["A learned potential took the relaxation's first steps, and DFT finished it. No distortion of lower symmetry was looked for, except any that an order of spins or orbitals brings, so the crystal may be unstable against one.", "The hull is built from a list of measured and predicted phases of these elements, in the same method. Most of those were relaxed by a learned potential and then loosely by DFT, which in a few left the potential's cell as it was.", "In our tests the cohesive energies of 22 transition metals missed by 0.4 eV per atom on average, and a compound carries its elements' errors in proportion.", "The states at the Fermi level are averaged over about 0.1 eV.", "A label such as Cu1 counts that element's sites, in the structure's order.", "The formation energy is relative to hcp Y (ferromagnetic in r²SCAN, unlike the real metal; the moments lower that metal by about 40 meV per Y atom), fcc Cu, α-Ga and diamond Ge.", "Our list of phases has no other structure of this formula, so none was compared."], "structure": {"cell": {"a": 4.099, "c": 9.998}, "sites": [["Y", "2g", 0, 0.5, 0.2462], ["Cu", "1a", 0, 0, 0], ["Cu", "1b", 0.5, 0.5, 0], ["Cu", "2g", 0, 0.5, 0.6338], ["Ga", "1c", 0.5, 0.5, 0.5], ["Ga", "2g", 0, 0.5, 0.8711], ["Ge", "1d", 0, 0, 0.5]], "relaxed_in": "r²SCAN", "before_relaxation": {"source": "a calculated one from the Alexandria database", "space_group": "P-4m2", "cell": {"a": 4.155, "c": 10.018}, "sites": [["Y", "2g", 0, 0.5, 0.2476], ["Cu", "1a", 0, 0, 0], ["Cu", "1b", 0.5, 0.5, 0], ["Cu", "2g", 0, 0.5, 0.6331], ["Ga", "1c", 0.5, 0.5, 0.5], ["Ga", "2g", 0, 0.5, 0.8703], ["Ge", "1d", 0, 0, 0.5]]}}, "values": {"formation_energy_eV_per_atom": -0.474, "energy_above_hull_meV_per_atom": 52, "cohesive_energy_eV_per_atom": 4.1, "band_gap_eV": 0.0, "states_at_fermi_level_per_eV_per_atom": 0.4, "unenhanced_sommerfeld_coefficient_mJ_per_K2_per_mol_of_atoms": 0.94, "density_g_per_cm3": 7.06, "volume_Å3_per_atom": 16.8, "magnetic_order": "none", "dimensions_of_bonding": 3, "is_polar": false, "nearest_neighbours_Å": {"Cu–Ga": 2.37, "Cu–Ge": 2.45, "Y–Ga": 3.13}, "neighbours": {"Y": "6 Ga (4 at 3.13 and 2 at 3.26 Å), 8 Cu (4 at 3.14 and 4 at 3.20 Å) and 2 Ge at 3.26 Å", "Cu1 and Cu2": "4 Ga at 2.42 Å, 4 Cu at 2.90 Å and 4 Y at 3.20 Å [distorted cuboctahedron]", "Cu3": "3 Ga (1 at 2.37 and 2 at 2.45 Å), 2 Ge at 2.45 Å and 4 Y at 3.14 Å", "Ga1": "4 Cu at 2.45 Å, 4 Ge at 2.90 Å and 4 Y at 3.26 Å [distorted cuboctahedron]", "Ga2": "5 Cu (1 at 2.37 and 4 at 2.42 Å) and 4 Y at 3.13 Å", "Ge": "4 Cu at 2.45 Å, 4 Ga at 2.90 Å and 4 Y at 3.26 Å [distorted cuboctahedron]"}, "shortest_distances_of_other_pairs_Å": {"Ga–Ga": 3.88}, "lowest_mixture_of_other_formulas": [{"formula": "YCu2GaGe", "space_group": "P4/nmm", "share_of_atoms": 0.375, "formation_energy_eV_per_atom": -0.56, "structure_is_by_analogy": true}, {"formula": "YCu3Ga2", "space_group": "Cmmm", "share_of_atoms": 0.3, "formation_energy_eV_per_atom": -0.417, "structure_is_by_analogy": true}, {"formula": "Y2Cu3Ga5", "space_group": "Ibam", "share_of_atoms": 0.25, "formation_energy_eV_per_atom": -0.536, "structure_is_from": "Alexandria"}, {"formula": "YCuGe", "space_group": "P6_3/mmc", "share_of_atoms": 0.075, "formation_energy_eV_per_atom": -0.766, "structure_is_by_analogy": true}], "energy_above_that_mixture_meV_per_atom": 52}, "notes_on_the_results": {"notes": ["No lower state came from starting with parallel or opposed spins."]}, "run_times": {"relaxation_and_ground_state": ["The learned potential PET-MAD, first guess at the structure, which DFT may not use (10 atoms): 9 s on 4 vCPUs (Intel Xeon).", "r²SCAN single point, 10 runs: from 9 s (10 atoms, 196 k-points, light settings) to 44 s (20 atoms, 98 k-points, spin-polarised, light settings) on 4 vCPUs (AMD EPYC), summing to 3.8 min.", "r²SCAN single point, 2 runs (20 atoms, 108 k-points, spin-polarised, light settings): 29 s each on 16 vCPUs (AMD EPYC).", "r²SCAN relaxation, 2 runs (10 atoms, 5 steps): 13 s (256 k-points) and 18 s (576 k-points) on 16 vCPUs (AMD EPYC).", "r²SCAN single point with band energies (10 atoms, 256 k-points, bands at 148 k-points): 16 s on 16 vCPUs (AMD EPYC).", "Together these used 44 vCPU-minutes."]}}